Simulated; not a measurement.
{"formula": "SnTe3", "space_group": "P4/mmm", "property": "relaxed structure and formation energy", "method": {"name": "r²SCAN+rVV10", "program": "dft", "known_error": "On compounds with a large volume per atom in our tests, it missed measured formation enthalpies by 0.06 eV per atom and volumes by 1.7% on average. Its competing phases and elements may have used one too. Put on one zero, their energies agreed within 0.13 meV per atom in nine of ten, but about one magnetic run in fifty ended in another state."}, "notes": ["A learned potential took the relaxation's first steps, and DFT finished it. No distortion of lower symmetry was looked for, except any that an order of spins or orbitals brings, so the crystal may be unstable against one.", "The values with spin–orbit coupling rest on a further run, with no atom moved. All the others leave it out.", "The hull is built from a list of measured and predicted phases of these elements, in the same method. Most of those were relaxed by a learned potential and then loosely by DFT, which in a few left the potential's cell as it was.", "The states at the Fermi level are averaged over about 0.1 eV.", "A label such as Te1 counts that element's sites, in the structure's order.", "The formation energy is relative to grey Sn and trigonal Te."], "structure": {"cell": {"a": 4.474, "c": 6.355}, "sites": [["Sn", "1a", 0, 0, 0], ["Te", "1b", 0, 0, 0.5], ["Te", "1c", 0.5, 0.5, 0], ["Te", "1d", 0.5, 0.5, 0.5]], "relaxed_in": "r²SCAN+rVV10", "before_relaxation": {"source": "a calculated one from the Alexandria database", "space_group": "P4/mmm", "cell": {"a": 4.512, "c": 6.441}, "sites": [["Sn", "1a", 0, 0, 0], ["Te", "1b", 0, 0, 0.5], ["Te", "1c", 0.5, 0.5, 0], ["Te", "1d", 0.5, 0.5, 0.5]]}}, "values": {"formation_energy_eV_per_atom": -0.086, "energy_above_hull_meV_per_atom": 60, "cohesive_energy_eV_per_atom": 2.83, "band_gap_eV": 0.0, "states_at_fermi_level_per_eV_per_atom": 0.44, "unenhanced_sommerfeld_coefficient_mJ_per_K2_per_mol_of_atoms": 1.04, "density_g_per_cm3": 6.55, "volume_Å3_per_atom": 31.8, "magnetic_order": "none", "formation_energy_with_spin_orbit_eV_per_atom": -0.079, "band_gap_with_spin_orbit_eV": 0.0, "states_at_fermi_level_with_spin_orbit_per_eV_per_atom": 0.46, "dimensions_of_bonding": 3, "is_polar": false, "nearest_neighbours_Å": {"Sn–Te": 3.16, "Te–Te": 3.16}, "neighbours": {"Sn": "6 Te (4 at 3.16 and 2 at 3.18 Å) [SnTe₆ octahedron]", "Te1": "4 Te at 3.16 Å and 2 Sn at 3.18 Å", "Te2": "4 Sn at 3.16 Å and 2 Te at 3.18 Å", "Te3": "6 Te (4 at 3.16 and 2 at 3.18 Å)"}, "lowest_mixture_of_other_formulas": [{"formula": "Sn3Te4", "space_group": "R-3m", "share_of_atoms": 0.583, "formation_energy_eV_per_atom": -0.252, "structure_is_from": "Alexandria"}, {"formula": "Te", "share_of_atoms": 0.417}], "energy_above_that_mixture_meV_per_atom": 60}, "notes_on_the_results": {"notes": ["Learned potentials relaxed some other structures of this formula and put them higher, and DFT didn't calculate them. The nearest is in space group Fm-3m, and is estimated to lie about 310 meV per atom higher.", "The relaxed crystal is itself among the listed phases, one from Alexandria.", "No moments survive from a start with parallel spins."]}, "run_times": {"relaxation_and_ground_state": ["The learned potential PET-MAD, first guess at the structure, which DFT may not use (4 atoms): 15 s on 4 vCPUs (AMD EPYC).", "r²SCAN+rVV10 single point, 3 runs (4 atoms): from 8 s (256 k-points, light settings) to 11 s (256 k-points, spin-polarised, light settings) on 4 vCPUs (AMD EPYC), summing to 28 s.", "r²SCAN+rVV10 relaxation (4 atoms, 256 k-points, 5 steps): 10 s on 4 vCPUs (AMD EPYC).", "r²SCAN+rVV10 relaxation (4 atoms, 1,694 k-points, 5 steps): 11 s on 16 vCPUs (AMD EPYC).", "r²SCAN+rVV10 single point with band energies (4 atoms, 384 k-points, bands at 186 k-points): 31 s on 4 vCPUs (Intel Xeon).", "r²SCAN+rVV10 single point with density of states (4 atoms, 1,521 k-points): 26 s on 4 vCPUs (AMD EPYC).", "r²SCAN+rVV10+SOC single point with density of states (4 atoms, 1,521 k-points): 16 s on 16 vCPUs (AMD EPYC).", "Together these used 15 vCPU-minutes."]}}